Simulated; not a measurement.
{"formula": "Sr2NiTeO6", "space_group": "P2_1/c", "property": "altermagnetism and spin splitting", "method": {"name": "r²SCAN+U (U = 2.4 eV on Ni)", "program": "dft", "known_error": "Its classing of a given order agreed with a second analysis for all 137 antiferromagnets in our tests, so it is as sure as the calculated order and structure."}, "notes": ["The values leave out spin–orbit coupling.", "The remaining notes are on the crystal's structure and ground state.", "In our tests on oxides of divalent Mn or Ni, the gap in r²SCAN with a U was mostly too narrow, by up to 1.8 eV.", "r²SCAN+U can choose the wrong magnetic order, or give one to a crystal that really has none."], "values": {"is_altermagnet": false, "largest_spin_moment_within_a_sphere_μB": 1.72, "best_other_order_less_best_altermagnet_meV_per_magnetic_atom": -0.8}, "structure": {"cell": {"a": 5.629, "b": 5.588, "c": 9.7, "beta": 125.41}, "sites": [["Sr", "4e", 0.2523, 0.0148, 0.7496], ["Ni", "2a", 0, 0, 0], ["Te", "2d", 0.5, 0, 0.5], ["O", "4e", 0.2061, 0.0045, 0.2597], ["O", "4e", 0.2688, 0.721, 0.0281], ["O", "4e", 0.3092, 0.2381, 0.0279]], "relaxed_in": "r²SCAN+U (U = 2.4 eV on Ni)", "starting_structure": "a calculated one from the Alexandria database"}, "ground_state": {"method": "r²SCAN+U", "program": "dft", "energy_above_hull_meV_per_atom": 0, "magnetic_order": "antiferromagnetic"}, "notes_on_the_results": {"notes": ["In the calculated order, spins are opposed in 3/5 of the Ni–Ni pairs at 5.60 Å and in all at 5.63 Å. The real crystal's pattern can be another.", "It isn't an altermagnet, since a translation takes one spin's atoms to the other's, which makes the two spins' bands the same at every k-point. Of the orders that were searched, the best altermagnet lies 0.8 meV per Ni higher. That compares the best order of each sort on the structure and k-points of the search's rougher runs, and so leaves out what each gains by relaxing. The two oppose about the same shares of the near pairs of spins, so a list of orders by those shares may show them as one."]}}